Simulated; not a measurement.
{"formula": "Sn3IrS8", "space_group": "R-3m", "property": "electric field gradients and quadrupole couplings", "method": {"name": "r²SCAN+rVV10", "program": "dft", "known_error": "These runs use's own PAW data, which differ from the ground state's."}, "notes": ["The gradients are for atoms at rest. Vzz is the tensor's principal value of largest size. A coupling is the size of eQVzz/h, for the isotope's tabulated quadrupole moment Q (Stone, IAEA, INDC(NDS)-0833, 2021). A site's number counts its element's sites in the structure's order.", "Spin–orbit coupling is left out, which can move the gradients at and beside Sn and Ir. In our tests it moved some heavy elements' by next to nothing, and Bi's in Bi₂Se₃ by over half."], "caution": "Some of these results are doubtful; see the notes after them.", "values": {"sites": {"Sn": {"Vzz_1e21_V_per_m2": -6.34, "asymmetry": 0.48}, "Ir": {"Vzz_1e21_V_per_m2": 6.43, "asymmetry": 0.0, "Vzz_axis": "along c", "isotope": "191Ir", "quadrupole_coupling_size_MHz": 127, "highest_NQR_line_MHz": 63.4}, "S1": {"Vzz_1e21_V_per_m2": 0.96, "asymmetry": 0.0, "isotope": "33S", "quadrupole_coupling_size_MHz": 1.6, "highest_NQR_line_MHz": 0.802}, "S2": {"Vzz_1e21_V_per_m2": -4.75, "asymmetry": 0.79, "isotope": "33S", "quadrupole_coupling_size_MHz": 7.97, "highest_NQR_line_MHz": 4.38}}}, "structure": {"cell": {"a": 7.305, "c": 16.887}, "sites": [["Sn", "9d", 0.5, 0, 0.5], ["Ir", "3b", 0, 0, 0.5], ["S", "6c", 0, 0, 0.2546], ["S", "18h", 0.1552, 0.8448, 0.5795]], "relaxed_in": "r²SCAN+rVV10", "starting_structure": "a calculated one from the Alexandria database"}, "ground_state": {"method": "r²SCAN+rVV10", "program": "dft", "energy_above_hull_meV_per_atom": 43, "magnetic_order": "none"}, "notes_on_the_results": {"notes": ["By Löwdin's projections in the DFT code, Ir's d orbitals hold 7.73 electrons, and dxy + dx²−y² − (dxz + dyz)/2 − dz² is +0.05, with z along the axis of Vzz. These counts move charge from anions to cations, so they compare only between sites with like neighbours, and to about 0.03 electron. A positive imbalance makes Vzz more positive, but uneven p orbitals, which aren't counted, often outweigh it.", "The gradient at Ir is less sure than the known error says.", "At Sn, S1 and S2, a coarser mesh of k-points may change the gradient by up to a quarter, or by 0.04 × 10²¹ V/m² where it is small.", "The remaining notes are on the crystal's structure and ground state.", "The ground state's Fermi level lies about 0.2 eV below a gap of about 1.4 eV, with 1 hole between them for every 12 atoms."]}, "run_times": {"this_property": ["r²SCAN+rVV10 single point with electric field gradients (12 atoms, 9×9×9 k-mesh): 26 s on 4 vCPUs (Intel Xeon).", "r²SCAN+rVV10 single point with electric field gradients on a coarser k-mesh as a check (12 atoms, 7×7×7 k-mesh): 29 s on 4 vCPUs (Intel Xeon).", "r²SCAN+rVV10 single point (12 atoms, 7×7×7 k-mesh): 12 s on 16 vCPUs (AMD EPYC).", "Together these used 6.9 vCPU-minutes."]}}